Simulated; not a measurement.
{"film": "amorphous In–Ga–Zn oxide (In:Ga:Zn = 1:2:1)", "defect": "two H in an oxygen vacancy", "method": "Plane-wave PAW DFT in VASP 6.6.1, with the potentials In_d, Ga_d_GW, Zn, O and H, at 450 eV, in a periodic amorphous cell of about 72 metal atoms, made self-consistent at the one k-point (¼, ¼, ¼). Each run begins with a rough one in PBEsol, which in a charged cell gives a BRMIX warning, as it starts from neutral atoms. Every run is a single point at a structure that r²SCAN relaxed in our DFT code, in a cell that a learned potential had quenched. A defect's structure is a minimum from a search about one site. It needn't be the lowest there, nor its charge the stable one. The cell has one defect for about 100 O, and a uniform background cancels any charge. Its O are matched to the perfect film's by the least movement, which also names any vacant site, and a distance from the defect is from the nearest of that site and its H. r²SCAN and LAK are meta-GGAs, and HSE06 is a screened hybrid. A shift is a core electron's binding energy, as XPS sees it, less its element's mean in the perfect cell. An initial-state shift has no hole, and is that of the depth of r²SCAN's 1s level, for the metals too. A shift with the hole comes from the cost in total energy of taking an electron from one atom's O 1s, In 3d, Ga 2p or Zn 2p shell and out of the cell, while the valence electrons relax, without spin, and the atoms and the other core electrons are held. That cost less the 1s level's depth is set against its mean over eight O, or two atoms of that metal, drawn at random from the perfect cell, and the difference is added to the initial-state shift. A defect's cell is aligned with the perfect one on the levels of the half of the atoms that lie furthest from the defect. The atoms described are any hydroxyl's O, the nearest metal to any H on metal and, where electrons are trapped, the nearby metal or pair of metals whose spheres gain most s electrons in r²SCAN. Beside an H, those must also match the metals that hold the electrons in our DFT code. If that leaves no O or no metal, the most changed one is added, which is that within 4 Å whose 1s level the defect moves most, up or down. In, Ga and Zn count as bonded to O within 2.65, 2.35 and 2.5 Å, and to H within 2.45, 2.2 and 2.25, and H to O within 1.3.", "film's_making": "The film is modelled by 8 cubic, periodic and stoichiometric cells of 171 atoms, with no surface and no hydrogen of their own. A learned potential cooled each from a melt, at 10 K/ps from 1,900 to 700 K, at no pressure. r²SCAN relaxed the cells to zero pressure, though a cube keeps a shear stress of about 1 GPa, and aged them: it put a vacancy (neutral, and +2) or a proton at each O, or a hydride beside each metal atom, relaxed, undid that and relaxed again, and kept any form that was over 0.04 eV lower with no O–O or metal–metal bond. A wider search can still find lower ones. A sputtered or ALD film isn't made so, and its structure may differ.", "known_errors": "An initial-state shift can have the wrong sign beside a defect: in our first 450 or so defects, r²SCAN's hole added 0.4 to 1.0 eV at a hydroxyl, and took 0.3 to 1.0 eV from a metal with trapped electrons, 0.2 ± 0.1 from a hydride's metal and 0.1 ± 0.2 from an O beside a vacancy. Beside a charged defect that was alone, with no free carriers, the shifts would be roughly 0.2 eV higher for each positive charge and lower for each negative one, which can be 100% of them, and that isn't added. The few drawn atoms leave the zero of the shifts with a hole unsure by about 0.04 eV, or 8% of a shift of 0.5 eV. In five defects' cells, a cutoff of 600 eV or four k-points moved r²SCAN's shifts by at most 0.01 eV, or 2% of their mean size. Between gases, such shifts were within about 5% of those of PySCF with all electrons, though each metal had only two or three gases. No larger cell was tried, and no second code has repeated a film.", "lab_check": "Against hydroxyls' measured O 1s shifts in eight crystalline hydroxides and oxyhydroxides, r²SCAN's were 14% (0.16 eV) off on average, mostly too small, which passes our bar of 25%. LAK's and HSE06's were 12% off. In amorphous InGaZnO₄, ZnGa₂O₄ and ZnAl₂O₄, seven separations of O 1s from a metal's line, less the same in that metal's own oxide, were 92% (0.23 eV) off in r²SCAN, which misses that bar, though the sources themselves scatter by 0.1 to 0.3 eV. The shifts of metal–metal bonds in GaSe and InSe had the right sign and were 33% too small, but are too few for a test. No shift at a vacancy or a hydride was checked.", "series": "XPS shifts: pairs of H in oxygen vacancies in amorphous In–Ga–Zn oxide (In:Ga:Zn = 1:2:1)", "cell": {"name": "cell 1, site 132", "atoms_with_no_defect": "In18 Ga36 Zn18 O99", "side_Å": 12.86, "film's_density_g/cm³": 5.66}, "charge": "0", "hydrogen_is": "two H on metals", "metals_about_the_vacant_site_in_the_perfect_film": "InGa2Zn", "atoms_within_4_Å_of_the_defect_or_described_below,_by_their_numbers_in_this_cell,_xyz_in_Å": "the vacant site: 0.71 0.76 -0.54; H 170: 0.00 0.00 0.00; H 171: 1.77 0.99 -1.20; Ga 25: -1.11 1.02 0.39; Ga 20: 2.29 0.35 0.16; In 4: 0.76 -0.01 -2.47; Zn 63: 0.76 3.17 -1.52; O 90: 0.84 2.09 -3.20; O 72: -0.90 2.62 -0.46; O 100: 1.86 1.37 1.59; O 74: 2.70 3.39 -1.15; O 127: 0.21 -1.91 -1.71; O 158: 4.06 1.04 0.06; O 142: -0.39 -0.88 2.48; O 113: -2.73 0.21 -0.19; O 102: 2.49 -1.00 -3.05; O 163: 2.47 -1.45 0.03; O 116: -1.23 1.63 2.15; O 143: -1.24 0.34 -2.86; In 5: 4.51 2.31 -1.80; Zn 56: 1.22 0.33 3.04; Ga 29: -0.62 -2.59 1.93; Ga 46: -2.72 -0.30 -1.99; Ga 18: 0.87 -3.27 -0.72; Zn 60: 3.49 2.39 1.49; Zn 57: 2.23 2.50 -4.46; In 16: 3.60 -2.10 -1.64; O 136: 0.85 -3.37 1.08; O 87: -2.05 -3.08 0.91; Ga 43: -1.57 0.21 3.48; O 164: 4.26 2.46 -3.85; Zn 55: 2.54 -2.53 1.71", "atoms": [{"line": "O 1s of atom 72", "is": "the most changed O within 4 Å", "neighbours_(and_how_many_O_each_metal_has)": "Ga at 1.83 Å (3 O), Ga at 1.90 Å (4 O), Zn at 2.04 Å (4 O)", "from_the_defect_Å": 2.46, "in_the_perfect_film": "Ga at 1.87 Å (5 O), Ga at 1.88 Å (5 O), Zn at 2.01 Å (5 O)", "moved_from_there_Å": 0.16, "initial-state_shift_in_r²SCAN_eV": -0.45, "of_which_the_change_from_the_perfect_film_eV": 0.49, "shift_with_the_hole_eV": {"r²SCAN": -0.45, "LAK": -0.45, "HSE06": -0.49}}, {"line": "Ga 2p of atom 25", "is": "the nearest metal to an H on metal", "neighbours": "O at 1.83, 1.87 and 1.90 Å; H at 1.55 Å; nearest metal Ga at 3.16 Å", "from_the_defect_Å": 1.55, "in_the_perfect_film": "O at 1.87, 1.88, 1.92, 1.93 and 2.17 Å; nearest metal Ga at 3.00 Å", "moved_from_there_Å": 0.17, "initial-state_shift_in_r²SCAN_eV": -0.26, "of_which_the_change_from_the_perfect_film_eV": -0.16, "shift_with_the_hole_eV": {"r²SCAN": -0.39, "LAK": -0.39, "HSE06": -0.44}}, {"line": "Ga 2p of atom 20", "is": "the nearest metal to an H on metal", "neighbours": "O at 1.81, 1.81 and 1.91 Å; H at 1.60 Å; nearest metal Zn at 2.72 Å", "from_the_defect_Å": 1.6, "in_the_perfect_film": "O at 1.81, 1.82, 1.84 and 1.91 Å; nearest metal Zn at 2.74 Å", "moved_from_there_Å": 0.24, "initial-state_shift_in_r²SCAN_eV": 0.21, "of_which_the_change_from_the_perfect_film_eV": 0.28, "shift_with_the_hole_eV": {"r²SCAN": -0.04, "LAK": -0.05, "HSE06": -0.06}}], "other_atoms_within_4_Å": {"columns": "the atom (and its neighbours), its distance from the defect in Å, its initial-state shift in r²SCAN, and the change in that from the perfect film, in eV", "rows": ["In 4 (4 O and 1 H, was 5 O) 1.91 0.16 0.55", "Zn 63 (4 O, was 5 O) 2.42 0.24 0.38", "O 90 (InZn3) 2.46 -0.06 0.05", "O 100 (GaZn2) 2.50 -0.09 0.28", "O 74 (InGaZn) 2.57 -0.21 0.01", "O 127 (In2Ga) 2.57 -0.38 0.21", "O 158 (InGa2Zn) 2.62 0.28 -0.15", "O 142 (Ga2Zn, was Ga3Zn) 2.66 -0.69 -0.47", "O 113 (InGa2) 2.75 0.28 -0.04", "O 102 (In3) 2.81 -0.21 -0.07", "O 163 (InGaZn) 2.83 0.07 0.12", "O 116 (Ga3) 2.97 -0.04 0.10", "O 143 (InGaZn) 3.06 -0.47 0.02", "In 5 (5 O) 3.10 0.03 -0.01", "Zn 56 (5 O) 3.29 -0.29 -0.15", "Ga 29 (4 O) 3.29 -0.45 -0.14", "Ga 46 (4 O) 3.38 -0.10 0.06", "Ga 18 (4 O) 3.46 -0.06 0.05", "Zn 60 (4 O) 3.49 0.37 0.05", "Zn 57 (5 O, was 4 O) 3.62 -0.29 -0.22", "In 16 (5 O) 3.63 0.30 0.01", "O 136 (Ga2Zn, was Ga2Zn2) 3.64 -0.12 -0.13", "O 87 (InGaZn) 3.81 -0.31 0.14", "Ga 43 (5 O) 3.82 -0.34 -0.13", "O 164 (InGaZn, was InGaZn2) 3.92 -0.19 -0.20", "Zn 55 (4 O) 3.97 -0.41 -0.08"]}, "initial-state_shifts_in_r²SCAN_of_the_cell's_98_O": {"mean_change_from_the_perfect_film_of_the_15_within_4_Å_eV": 0.02, "greatest_eV": {"here": 1.0, "at_the_same_sites_in_the_perfect_film": 0.74}, "number_over_+0.8_eV": {"here": 1, "at_the_same_sites_in_the_perfect_film": 0}}, "mean_seconds_for_one_hole_on_16_vCPUs,_with_the_last_two_starting_from_r²SCAN's_orbitals": {"the start in PBEsol": 212, "r²SCAN": 381, "LAK": 407, "HSE06": 2147}, "run_times": ["r²SCAN ground state, with core levels and field gradients, in VASP, 2 runs (171 to 172 atoms): 694 to 707 s each on 16 vCPUs (AMD EPYC).", "single points with a core hole in r²SCAN, then LAK, then HSE06, in VASP, 3 runs (172 atoms): 2,544 to 3,902 s each on 16 vCPUs (AMD EPYC, Intel Xeon).", "LAK ground state, with core levels and field gradients, in VASP (172 atoms): 798 s on 16 vCPUs (Intel Xeon).", "HSE06 ground state, with core levels and field gradients, in VASP (172 atoms): 2,341 s on 16 vCPUs (AMD EPYC)."]}